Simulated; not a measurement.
{"formula": "DyIBr2", "space_group": "C2/m", "property": "refractive index and optical absorption", "method": {"name": "r²SCAN+rVV10 by independent particles, moved to HSE06's gap, without excitons, local fields, phonons or spin–orbit coupling", "program": "our DFT code", "known_error": "We have no test with 4f electrons held in the core, and in our tests on 54 other crystals with direct gaps over 1.2 eV, it missed the refractive index measured below the gap by 3% on average."}, "notes": ["Local fields would lower the index and the absorption most for light polarised perpendicular to its layers. In our tests on four layered semiconductors, that index less the one within the layers was 0.2 to 0.6 too high, so a large birefringence may be half the real one, and a small one many times too small or of the wrong sign. If p, d or f levels of I form a band edge, spin–orbit coupling mixes them, which can brighten a weak or forbidden transition, though not one that parity forbids, and can shrink the spread between polarisations. The 4f electrons of Dy are held in the core, so every transition from or to them is missing, and the real crystal can absorb light below these onsets.", "The onsets rest on HSE06's gap, which is too narrow in such halides, and leave out excitons, which lower a real edge and so take back part of that error. In our tests on five, that gap lay from 1.5 eV under the measured edge of absorption to 0.3 above it.", "Coordinates of k are in the reciprocal axes of the conventional cell.", "The remaining notes are on the crystal's structure and ground state.", "Dy is calculated as trivalent, with its 4f electrons held in the core, so their moment and levels are left out. Its PAW file is pslibrary's, regenerated with an added f projector that was set by agreement with VASP.", "The gap in r²SCAN+rVV10 is usually too narrow, but the 4f levels that are left out, above all Pr's and Tb's, can really lie inside a wide gap, and make the real one narrower still.", "With spin–orbit coupling a gap in r²SCAN+rVV10 is usually too narrow, so it needn't be nearer the real one than the gap without.", "The ground state's values with spin–orbit coupling are our DFT code's without it, plus the changes that VASP finds in r²SCAN, since our DFT code can't add it with our PAW files that hold 4f electrons in the core."], "caution": "Some of these results are doubtful; see the notes after them.", "values": {"refractive_index_at_long_wavelengths": 1.95, "electronic_permittivity": 3.79, "refractive_index_at_589_nm": 2.01, "refractive_index_at_589_nm_by_polarisation": {"at 27° from c": 1.96, "at 44° from a": 2.02, "along b": 2.04}, "birefringence_at_long_wavelengths": 0.066, "birefringence_at_589_nm": 0.08, "abbe_number": 22, "onset_of_direct_absorption_at_1_per_μm_eV": 4.53, "onset_above_band_gap_eV": 0.37, "onset_of_direct_absorption_at_10_per_μm_eV": 4.66, "direct_absorption_at_589_nm_per_μm": 0, "efficiency_of_an_ideal_solar_cell_0.5_μm_thick_by_direct_absorption_percent": 0.0}, "structure": {"cell": {"a": 7.051, "b": 12.823, "c": 6.865, "beta": 106.65}, "sites": [["Dy", "4g", 0, 0.1687, 0], ["I", "4i", 0.2358, 0, 0.2688], ["Br", "8j", 0.2566, 0.1807, 0.7582]], "relaxed_in": "r²SCAN+rVV10", "starting_structure": "a calculated one, made by putting other elements into a structure from the Materials Project or the Crystallography Open Database and relaxing it with the learned potential PET-OMat"}, "ground_state": {"method": "r²SCAN+rVV10", "program": "our DFT code", "energy_above_hull_meV_per_atom": 4, "magnetic_order_without_4f_moments": "none"}, "notes_on_the_results": {"notes": ["Every transition is moved up by 0.63 eV, which makes the least direct gap 4.41 eV, as in HSE06. The band gap in HSE06 is 4.16 eV, and without phonons nothing is absorbed between the two.", "The transition across r²SCAN+rVV10's least direct gap, at a point near k = (0.06, 1, 0.03), is weak: its Kane energy 2|p|²/m is 0.14 eV, as a mean over polarisations. The first transition at that point whose mean Kane energy is 1 eV or more lies 0.24 eV higher.", "Some polarisation reaches 1 per μm at 4.48 eV, and at 4.62 eV all of them do, a spread of 0.14 eV. The first polarisation lies at 49° from c and the last at 32° from a, 90° apart.", "Up to 11 eV, the mean ε₂, smoothed by 0.1 eV, has peaks of 4.4 at 5.3 eV and 5.5 at 8.2 eV.", "Spin–orbit coupling, which is left out, narrows the least direct gap by an estimated 0.13 eV, and may move the onsets by as much.", "The remaining notes are on the crystal's structure and ground state.", "The ground state's band edges weren't searched for again with spin–orbit coupling, so its gap with that may be too wide."]}, "run_times": {"this_property": ["Our DFT code, HSE06 single point with band energies (8 atoms, 3×3×3 k-mesh, bands at 8 k-points): 1.9 min on 16 vCPUs (Intel Xeon).", "Our DFT code, r²SCAN+rVV10 single point with independent-particle optics (8 atoms, 60 k-points, 30-point k-mesh for the optics, 103 bands, k·p interpolation between the k-points): 57 s on 4 vCPUs (Intel Xeon).", "Our DFT code, r²SCAN+rVV10 single point with independent-particle optics (8 atoms, 60 k-points, 1 k-point for the optics, 34 empty bands): 52 s on 4 vCPUs (Intel Xeon).", "Together these used 37 vCPU-minutes."]}}